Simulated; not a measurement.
{"formula": "Ag6SeF5", "space_group": "C2/m", "property": "relaxed structure and formation energy", "method": {"name": "r²SCAN", "program": "dft", "known_error": "On oxides and halides in our tests, it missed measured formation enthalpies by 0.07 eV per atom and volumes by 1% on average. Its competing phases and elements may have used any of our builds. Put on one zero, their energies agreed within 0.13 meV per atom in nine of ten, but about one magnetic run in fifty ended in another state."}, "notes": ["A learned potential took the relaxation's first steps, and DFT finished it. No distortion of lower symmetry was looked for, except any that an order of spins or orbitals brings, so the crystal may be unstable against one.", "The hull is built from a list of measured and predicted phases of these elements, in the same method. Most of those were relaxed by a learned potential and then loosely by DFT, which in a few left the potential's cell as it was.", "In our tests the cohesive energies of 22 transition metals missed by 0.4 eV per atom on average, and a compound carries its elements' errors in proportion.", "The states at the Fermi level are averaged over about 0.1 eV.", "A label such as Ag1 counts that element's sites, in the structure's order.", "The formation energy is relative to fcc Ag, trigonal Se and F₂ molecules.", "Our list of phases has no other structure of this formula, so none was compared."], "values": {"formation_energy_eV_per_atom": -0.994, "energy_above_hull_meV_per_atom": 24, "cohesive_energy_eV_per_atom": 3.01, "band_gap_eV": 0.0, "states_at_fermi_level_per_eV_per_atom": 0.52, "unenhanced_sommerfeld_coefficient_mJ_per_K2_per_mol_of_atoms": 1.22, "density_g_per_cm3": 7.41, "volume_Å3_per_atom": 15.33, "magnetic_order": "none", "dimensions_of_bonding": 3, "is_polar": false, "nearest_neighbours_Å": {"Ag–F": 2.27, "Ag–Se": 2.56}, "neighbours": {"Ag1": "5 F (1 at 2.27, 2 at 2.58 and 2 at 2.78 Å), 1 Se at 2.60 Å and 3 Ag (1 at 2.99 and 2 at 3.14 Å) [1 more Se at 3.39 Å]", "Ag2": "5 F at 2.28 to 2.63 Å, 1 Se at 2.56 Å and 3 Ag (1 at 3.10, 1 at 3.14 and 1 at 3.22 Å) [AgF₅Se octahedron, uneven bonds, angles 76 to 104°]", "Se": "6 Ag (4 at 2.56 and 2 at 2.60 Å)", "F1": "6 Ag (2 at 2.27 and 4 at 2.63 Å, the nearest two 180° apart)", "F2": "6 Ag (2 at 2.39, 2 at 2.58 and 2 at 2.62 Å)", "F3": "6 Ag (2 at 2.28, 2 at 2.49 and 2 at 2.78 Å)"}, "lowest_mixture_of_other_formulas": [{"formula": "Ag2F", "space_group": "P-3m1", "share_of_atoms": 0.536, "formation_energy_eV_per_atom": -0.847, "structure_is_from": "the Materials Project"}, {"formula": "Ag3SeF2", "space_group": "Immm", "share_of_atoms": 0.286, "formation_energy_eV_per_atom": -0.848, "structure_is_from": "Alexandria"}, {"formula": "SeF4", "space_group": "P2_12_12_1", "share_of_atoms": 0.179, "formation_energy_eV_per_atom": -1.802, "structure_is_from": "the Materials Project"}], "energy_above_that_mixture_meV_per_atom": 24}, "structure": {"cell": {"a": 6.448, "b": 11.681, "c": 5.252, "beta": 111.6}, "sites": [["Ag", "4i", 0.2376, 0, 0.6936], ["Ag", "8j", 0.2461, 0.1702, 0.2344], ["Se", "2a", 0, 0, 0], ["F", "2d", 0, 0.5, 0.5], ["F", "4g", 0, 0.3466, 0], ["F", "4h", 0, 0.2008, 0.5]], "relaxed_in": "r²SCAN", "before_relaxation": {"source": "a calculated one from the Alexandria database", "space_group": "C2/m", "cell": {"a": 6.312, "b": 11.835, "c": 5.616, "beta": 109.64}, "sites": [["Ag", "4i", 0.2365, 0, 0.7003], ["Ag", "8j", 0.2429, 0.1679, 0.2343], ["Se", "2a", 0, 0, 0], ["F", "2d", 0, 0.5, 0.5], ["F", "4g", 0, 0.3452, 0], ["F", "4h", 0, 0.2065, 0.5]]}}, "notes_on_the_results": {"notes": ["Through its 1 Se and 5 F, each Ag shares edges with 12 Ag, and corners with 6 Ag (Ag–F/Se–Ag 163 to 180°).", "No lower state came from starting with parallel or opposed spins."]}, "run_times": {"relaxation_and_ground_state": ["The learned potential PET-MAD, first guess at the structure, which DFT may not use (12 atoms): 11 s on 4 vCPUs (AMD EPYC).", "r²SCAN single point, 2 runs (12 atoms): 15 s (192 k-points, light settings) and 16 s (48 k-points, spin-polarised) on 4 vCPUs (Intel Xeon).", "r²SCAN single point, 8 runs: from 9 s (12 atoms, 192 k-points, spin-polarised, light settings) to 15 s (24 atoms, 96 k-points, spin-polarised, light settings) on 16 vCPUs (AMD EPYC), summing to 92 s.", "r²SCAN relaxation (12 atoms, 252 k-points, 7 steps): 19 s on 16 vCPUs (AMD EPYC).", "r²SCAN single point with band energies (12 atoms, 252 k-points, bands at 340 k-points): 16 s on 16 vCPUs (AMD EPYC).", "Together these used 37 vCPU-minutes."]}}